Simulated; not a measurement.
{"formula": "ZnGaAl3", "space_group": "P2_1/m", "property": "Bader charges", "method": {"name": "r²SCAN, with Bader's analysis of the density", "program": "our DFT code", "known_error": "In our tests on over 100 crystals, our DFT code's and VASP's mean charges of an element differed by 0.01 e in the median, and by about 0.3 e at most, in perchlorates, where our DFT code's match a calculation with all the electrons."}, "notes": ["A Bader charge is not an oxidation state: in a salt it's usually smaller, and in an alloy it also counts how the atoms share the space.", "Our own script averages the atoms' charges, and gives any maximum of the density on a bond between two like atoms of a non-metal or metalloid to those atoms.", "Electrons between the atoms, as in an electride, count as an atom's unless the density has a maximum there."], "values": {"mean_charges_e": {"Zn": -0.63, "Ga": -0.59, "Al": 0.41}, "mean_basin_volumes_Å3": {"Zn": 18.0, "Ga": 20.1, "Al": 14.6}}, "structure": {"cell": {"a": 4.797, "b": 5.675, "c": 6.467, "beta": 111.45}, "sites": [["Zn", "2e", 0.0026, 0.25, 0.0035], ["Ga", "2e", 0.3888, 0.25, 0.7738], ["Al", "2e", 0.6162, 0.25, 0.2334], ["Al", "4f", 0.1867, -0.0003, 0.3737]], "relaxed_in": "r²SCAN", "starting_structure": "a calculated one from the Alexandria database"}, "ground_state": {"method": "r²SCAN", "program": "our DFT code", "energy_above_hull_meV_per_atom": 94, "magnetic_order": "none"}, "notes_on_the_results": {"notes": ["The remaining notes are on the crystal's structure and ground state.", "The crystal's structure is within 0.1 Å of space group Cmcm."]}, "run_times": {"this_property": ["Our DFT code, r²SCAN single point with Bader charges (10 atoms, 528 k-points): 10 s on 16 vCPUs (AMD EPYC)."]}}